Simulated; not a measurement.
{"formula": "KMgP3O9", "space_group": "P-6c2", "property": "piezoelectric response", "method": {"name": "r²SCAN, from the Berry phases and stresses of strained cells, the Born charges and the vibrations at Γ, at 0 K", "program": "dft", "known_error": "In our tests of r²SCAN on three crystals like wurtzite, d₃₃ was 2 to 20% from the measured one, and a soft crystal's coefficients, or those whose electrons' and atoms' parts largely cancel, can be much further off."}, "notes": ["The coefficients are the independent ones of one domain, in Voigt's notation, with x along a and y in the plane of a and b. e is for a held strain, and d for a free crystal. Both change sign in the inverted crystal.", "The remaining notes are on the crystal's structure and ground state.", "A real form can lie above another if it is made at high pressure or temperature. DFT can also misrank two forms, as r²SCAN puts rutile above anatase, and hcp Co above bcc.", "The gap in r²SCAN is typically 20 to 30% too narrow, by our tests."], "caution": "Some of these results are doubtful; see the notes after them.", "structure": {"cell": {"a": 6.623, "c": 9.822}, "sites": [["K", "2a", 0, 0, 0], ["Mg", "2c", "1/3", "2/3", 0], ["P", "6k", 0.4416, 0.049, 0.25], ["O", "6k", 0.4275, 0.2839, 0.25], ["O", "12l", 0.0741, 0.4115, 0.12]], "relaxed_in": "r²SCAN", "starting_structure": "a measured one from the Crystallography Open Database"}, "values": {"largest_longitudinal_e_C_per_m2": 0.06, "largest_longitudinal_d_pC_per_N": 0.6, "largest_shear_d_pC_per_N": 1.2, "size_of_hydrostatic_d_pC_per_N": 0.0, "largest_longitudinal_g_mV_m_per_N": 13.1, "largest_thickness_coupling_k2_percent": 0.1, "largest_shear_thickness_coupling_k2_percent": 0.1, "largest_clamped_film_e31f_C_per_m2": 0.07, "largest_harvesting_figure_GPa": 0.1, "e_C_per_m2": {"e22": 0.06}, "d_pC_per_N": {"d22": 0.6}, "elastic_constants_GPa": {"C11": 121, "C12": 30.3, "C13": 38.6, "C33": 117, "C44": 35.1}}, "ground_state": {"method": "r²SCAN", "program": "dft", "energy_above_hull_meV_per_atom": 6, "magnetic_order": "none"}, "notes_on_the_results": {"notes": ["The longitudinal e is largest in size along the lattice's [1 −1 0], at +0.06 C/m². Of that, +0.09 comes from the electrons with the atoms held, and −0.03 from the atoms' shifts.", "A plate's most nearly longitudinal thickness vibration has a coupling k² of up to 0.1%, with the plate's normal along the lattice's [1 −1 0]. Along it, the static permittivity with the cell held is 5.3, and the stiffness against stretching is 121 GPa. A shear thickness vibration's k² is up to 0.1%, with the normal along a. Its motion is along (x, y, z) = (0.00, 1.00, 0.00), with an e of 0.06 C/m² in size and a stiffness at zero field of 45.6 GPa. The static permittivity along that normal is 5.3.", "In a film that its substrate holds in the plane, the transverse coefficient e₃₁,f, which is the charge on its faces for a stretch in the plane, is up to 0.07 C/m² in size, with the film's normal along the lattice's [1 −1 0]. With that normal, e₃₁,f is −0.07 C/m² for a stretch along (x, y, z) = (0.50, 0.87, 0.00), against −0.02 for one across that. Of the −0.07, −0.12 comes from the electrons with the atoms held, and +0.05 from the atoms' shifts. The harvesting figure e₃₁,f²/ε is up to 0.10 GPa, with the normal along the lattice's [1 −1 0], where the film's relative permittivity is 5.3.", "In size, the largest longitudinal d is 0.6 pC/N, along the lattice's [1 −1 0]. The largest voltage coefficient g of a plate with electrodes on its faces, which is d over the free crystal's permittivity, both along its normal, is 13.1 mV m/N, along the lattice's [1 −1 0]. The largest shear coefficient of any cut is 1.2 pC/N in size, with the field along a, and the shear in a plane that contains the field. The crystal isn't polar, so an equal pressure on all sides gives no polarisation.", "No total e here reaches 0.1 C/m², and two programs' values can differ by 0.02 C/m², so e and the figures that follow from it are rough.", "The remaining notes are on the crystal's structure and ground state.", "The crystal lies 6 meV per atom above another structure of this formula, one from our own calculations in space group R3."]}, "run_times": {"this_property": ["r²SCAN DFPT Γ-point phonons, permittivity and Born charges with their ground state (28 atoms, 48 k-points, further k-points of its own for the field's response): 70 s on 16 vCPUs (AMD EPYC).", "r²SCAN single point with Berry-phase polarisation, 5 runs (28 atoms, 48 k-points): 27 to 47 s each on 4 vCPUs (Intel Xeon), summing to 2.9 min.", "Together these used 30 vCPU-minutes."]}}